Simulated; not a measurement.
{"formula": "BaCeS3", "space_group": "Pnma", "property": "effective masses", "method": {"name": "r²SCAN+rVV10 without spin–orbit coupling or phonons, as the bare bands' conductivity masses, averaged over each edge's carriers at 300 K", "program": "The DFT code and BoltzTraP2 26.3.1"}, "notes": ["A carrier's mass is the harmonic mean over directions.", "The distance to the next band is the least at one k-point, among the states within 0.1 eV of the edge.", "Values are capped at 50 mₑ. A heavier mass is only rough, and the interpolation's noise can make it far too light.", "Coordinates of k are in the reciprocal axes of the conventional cell.", "The remaining notes are on the crystal's structure and ground state.", "r²SCAN leaves the 4f electron of trivalent Ce at the Fermi level, which can make an insulator a metal. A partly filled 4f shell has several states in r²SCAN, and a calculation can end in one that is up to 0.1 eV per atom above the lowest.", "The gap in r²SCAN+rVV10 is typically 20 to 30% too narrow, by our tests."], "caution": "Some of these results are doubtful; see the notes after them.", "values": {"electron_mass_mₑ": "over 50", "electron_masses_by_direction_mₑ": {"along a": "over 50", "along c": "over 50", "along b": "over 50"}, "electron_density_of_states_mass_mₑ": "over 50", "conduction_bottom_at": "Γ", "distance_to_the_next_conduction_band_eV": 0.0, "hole_mass_mₑ": 2.7, "hole_masses_by_direction_mₑ": {"along c": 2.6, "along b": 2.8, "along a": 2.8}, "hole_density_of_states_mass_mₑ": 5.1, "effective_density_of_valence_states_at_300_K_per_cm3": 2.9e+20, "valence_top_at": "near k = (0.25, 0, 0)", "distance_to_the_next_valence_band_eV": 0.0}, "structure": {"cell": {"a": 7.536, "b": 10.393, "c": 7.211}, "sites": [["Ba", "4c", 0.065, 0.25, 0.4813], ["Ce", "4a", 0, 0, 0], ["S", "4c", 0.4764, 0.25, 0.5922], ["S", "8d", 0.2012, 0.5484, 0.6989]], "relaxed_in": "r²SCAN+rVV10", "starting_structure": "a calculated one from the Alexandria database"}, "ground_state": {"method": "r²SCAN+rVV10", "program": "dft", "energy_above_hull_meV_per_atom": 19, "magnetic_order": "none"}, "notes_on_the_results": {"notes": ["The conduction band comes within 0.02 eV of its bottom at a point near k = (0.25, 0, 0) too.", "Electrons, whose edge lies at Γ: 200 mₑ along a, 200 along c and 220 along b, with a harmonic mean of 210. Their band comes within 0.02 eV of that edge at a point near k = (0.25, 0, 0), where the gap counts as direct. Their density-of-states mass, with all bands and valleys, is 50 mₑ. At the edge's own wavevector, the next band lies 0.01 eV higher. Among the states within 0.1 eV of the edge, that vertical distance falls to zero.", "HSE06 puts the valence top at zone-boundary point k = (0.5, 0, 0.5), so the holes' masses may differ from these.", "The conduction band may be cerium's 4f, which r²SCAN misplaces.", "A check of the slopes at some points suggests that the interpolation makes the electrons about 9% too heavy.", "The remaining notes are on the crystal's structure and ground state.", "Its Ce comes out tetravalent, with no moment, which is doubtful in a compound without N, O, F or Cl: in our tests Ce was trivalent in all 30 such compounds that had a gap and a measured structure, though most of their formulas ask for that. So the real crystal, if it exists, may have moments on Ce, and then a narrower gap or none, whatever the method's usual error."], "on_the_method": {"known_error": "We have no test on bands as narrow as its electrons', whose masses depend strongly on the functional, and whose real carriers often hop as small polarons."}}, "run_times": {"this_property": ["r²SCAN+rVV10 single point with band energies, 6 runs (20 atoms, 24 k-points): from 10 s (bands at 26 k-points) to 59 s (bands at 320 k-points) on 16 vCPUs, summing to 3.3 min.", "BoltzTraP2, band interpolation and Boltzmann transport (20 atoms, 38 bands, 551 irreducible k-points): 27 s on 4 vCPUs (AMD EPYC).", "Together these used 55 vCPU-minutes."]}}